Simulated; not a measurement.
{"material": "amorphous SiO₂/largely crystalline HfO₂ with an oxide layer of 50% Sc and 50% Y", "family": "dipole layers between amorphous silica and largely crystalline hafnia", "design": {"dopant": "Y", "codopant": "Sc", "share": 50}, "added_cations_1e14_per_cm2": {"Sc": 3.63, "Y": 3.63}, "method": "Learned potentials made this structure. NEP89 quenched the two films, and PET-MAD relaxed them, and then, with every mass set to 25 u, melted the middle of the stack at 5000 K, held it at 3200 K for 4.5 ps, cooled it to 1400 K in 9 ps and then to 100 K, and relaxed it. r²SCAN at 500 eV (PAW, Γ point, dipole correction) then relaxed it for up to 12 steps, towards 0.12 eV/Å. Atoms tagged 0 stayed where the potentials put them, and those tagged 2 moved as one body. The undoped stacks' and crystalline oxides' values were calculated beforehand in the DFT code, with the same PAW files. A threshold shift is the vacuum step of a blank, which is the same stack with a layer of HfO₂, less this stack's.", "check_against_measurements": "This method missed its check: for six elements, differences between mean shifts were 0.32 V off, where 0.25 was allowed and predicting no change gives 0.44. That supports a large change's direction, and not its size. The other quantities are unchecked. Measured with Sc alone, in other stacks: −0.05 V for a whole film of its oxide, with fixed charge taken out (Adachi et al., ECS Transactions 11(4), 157, 2007). Measured with Y alone, in other stacks: −0.14 V for 0.1 nm of its oxide, and −0.22 V for 0.7 nm (Zheng et al., IEEE Transactions on Electron Devices, 2022).", "limits": "There is no silicon channel, gate metal or fixed charge, and the layer was put at the interface by hand. The potentials have no explicit long-range electrostatics. PET-MAD's energies favour large dipoles more than r²SCAN's do, so it probably exaggerates differences between layers. The slab's free faces can set its gap. The melt's height is fixed by an assumed volume for each oxide, which the added thickness mostly repeats.", "note": "This is one small glass. Its step scatters from glass to glass by 0.6 to 1.2 V, depending on the layer, so only the mean of many is a prediction. A state's shares are as the DFT code divides it among the atoms, and another division would give other shares.", "zero_of_the_shifts": "The blank only adds HfO₂ to HfO₂, which should shift nothing, yet its vacuum step lies 0.26 ± 0.05 V from that of the stack with no layer, for an unknown cause. So the zero of these shifts is unsure by about that much, and those from the blank were mostly more negative than the measured ones.", "threshold_shift_of_all_cells_V": {"mean": -0.287, "standard_error": 0.081, "cells": 128, "mean_from_the_stack_with_no_layer": -0.023}, "r2SCAN": {"vacuum_step_hafnia_less_silica_eV": -1.359, "slab_gap_eV": 3.674, "highest_filled_state_shares": {"Si": 0.0, "O": 0.95, "Hf": 0.02, "Y": 0.02, "Sc": 0.0}, "lowest_empty_state_shares": {"Si": 0.0, "O": 0.43, "Hf": 0.55, "Y": 0.01, "Sc": 0.01}, "threshold_shift_V": -0.482, "largest_force_left_eV_per_angstrom": 0.082, "dopants": {"Sc": {"effective_coordination_number": 4.89, "oxygen_bond_angstrom": 2.084, "share_of_its_oxygens_on_Si": 0.48, "share_of_its_oxygens_on_Hf": 0.67}, "Y": {"effective_coordination_number": 5.12, "oxygen_bond_angstrom": 2.273, "share_of_its_oxygens_on_Si": 0.48, "share_of_its_oxygens_on_Hf": 0.62}}, "Si_O_Si_bridges": 38, "oxygens_on_one_Si": 20, "O_O_bonds": 0}, "structure_from_the_learned_potentials": {"cell_angstrom": [10.5, 10.5, 29.0], "elements": "Si O O O O Si Si O O O Si O Si O O Si Si O Si Si O O O O O O O Si O O Si O O O O O O O Si O Si Si O O Si O Si O O O O Si O O O O Si O O O Si O O Si O O Si O O Si Si Si O O O O Hf O O Hf Hf O O O O O Hf O O O O O Hf O O O Hf O O O O O O Hf O O Hf Hf Hf O O O O O Hf O O Hf Hf Hf O O Hf O O Hf O O O O Hf Hf O O Hf O Hf O Hf Hf O Hf Hf O Y Y O O O O O O Y Y O Sc O O Sc Sc O O Sc O", "tags": "11111010010010001101010101001101001111001001101010010010000111100101101111211121121112111212112221221111212212122111111222222121212211222212222211111111111111111111", "positions_angstrom": [[6.619, 3.456, 11.74], [3.615, 5.056, 14.942], [2.702, 8.554, 10.847], [3.761, 0.843, 15.216], [1.119, 3.037, 14.662], [1.683, 9.349, 5.872], [9.126, 6.937, 9.513], [3.358, 4.165, 8.468], [4.925, 0.256, 5.63], [8.377, 8.139, 10.294], [9.61, 0.079, 6.056], [5.833, 0.377, 8.096], [3.91, 2.186, 11.353], [0.012, 7.313, 8.748], [5.95, 8.423, 5.3], [5.747, 9.278, 8.366], [8.709, 2.651, 9.808], [3.549, 1.904, 9.792], [7.364, 8.308, 6.144], [7.184, 8.027, 17.213], [2.105, 6.207, 7.715], [0.142, 4.537, 12.376], [8.967, 1.576, 5.878], [7.069, 1.946, 12.403], [4.511, 8.769, 7.421], [5.269, 8.75, 9.831], [7.072, 8.589, 7.728], [4.584, 9.181, 5.827], [8.977, 1.332, 10.714], [4.583, 0.929, 12.087], [1.116, 0.447, 8.177], [6.361, 6.637, 17.502], [8.209, 4.13, 6.568], [3.106, 8.949, 5.149], [7.214, 4.665, 12.624], [4.808, 7.359, 12.063], [7.493, 3.522, 10.377], [2.582, 2.709, 12.136], [8.014, 2.541, 6.8], [8.266, 6.064, 8.469], [8.937, 8.536, 11.79], [0.682, 6.831, 7.344], [0.907, 7.991, 6.265], [0.041, 8.707, 11.554], [7.385, 1.523, 19.652], [1.533, 2.036, 8.162], [8.454, 1.054, 12.208], [8.243, 2.182, 8.372], [1.58, 5.151, 10.209], [2.145, 10.183, 7.184], [6.48, 2.259, 6.392], [1.424, 9.539, 11.074], [10.131, 0.107, 7.614], [10.202, 5.732, 6.688], [5.06, 3.41, 11.325], [7.892, 6.78, 5.975], [8.597, 5.654, 6.919], [3.987, 2.076, 7.202], [8.492, 9.428, 5.737], [9.534, 5.935, 10.731], [0.125, 4.727, 10.765], [3.775, 6.469, 9.739], [10.08, 3.517, 9.85], [5.31, 1.259, 6.834], [0.48, 10.253, 5.178], [4.408, 7.477, 15.448], [3.064, 2.584, 8.4], [1.156, 10.312, 9.66], [6.212, 5.275, 15.067], [2.675, 5.5, 9.035], [4.156, 7.802, 10.651], [4.999, 4.201, 15.107], [4.927, 3.107, 13.939], [6.091, 9.26, 17.334], [2.003, 9.366, 22.037], [8.52, 5.326, 18.835], [5.186, 10.043, 19.153], [3.394, 2.71, 19.115], [9.002, 9.366, 22.036], [0.856, 9.82, 16.886], [2.07, 4.486, 18.94], [3.753, 9.04, 23.85], [1.653, 0.076, 12.255], [0.32, 8.527, 18.502], [4.103, 0.186, 17.63], [1.999, 1.393, 21.836], [5.398, 1.112, 13.919], [0.352, 5.309, 20.082], [2.04, 3.676, 17.121], [5.502, 4.114, 22.036], [7.731, 8.1, 15.698], [9.003, 4.118, 22.039], [4.943, 6.32, 18.983], [7.38, 2.99, 20.36], [3.752, 1.347, 23.79], [0.251, 6.599, 23.801], [3.754, 10.479, 22.319], [9.435, 3.514, 17.39], [7.252, 6.598, 23.795], [2.003, 4.118, 22.034], [0.678, 5.829, 17.554], [5.975, 4.541, 18.869], [0.31, 0.079, 20.187], [4.375, 9.472, 15.976], [0.255, 3.788, 23.849], [3.616, 0.165, 20.224], [5.502, 7.893, 23.426], [0.251, 10.481, 22.32], [0.274, 4.288, 16.019], [7.251, 3.788, 23.851], [5.068, 3.403, 16.533], [0.251, 9.041, 23.849], [9.0, 1.394, 21.839], [3.309, 6.014, 17.912], [2.702, 6.579, 16.061], [3.804, 4.968, 20.195], [9.364, 10.198, 17.114], [5.177, 3.239, 20.012], [9.981, 6.718, 18.873], [9.002, 7.894, 23.427], [9.003, 6.645, 21.842], [3.754, 6.598, 23.798], [5.502, 2.642, 23.425], [5.5, 1.393, 21.84], [0.252, 1.348, 23.792], [1.88, 1.185, 19.707], [7.25, 9.039, 23.85], [8.456, 7.439, 12.912], [5.5, 6.641, 21.842], [4.814, 8.164, 19.493], [9.002, 2.642, 23.425], [2.001, 7.895, 23.43], [9.024, 4.934, 15.167], [7.226, 10.432, 20.108], [0.253, 5.233, 22.327], [5.503, 9.364, 22.034], [3.753, 5.231, 22.325], [7.253, 1.347, 23.797], [9.37, 3.541, 19.389], [7.253, 5.23, 22.324], [2.001, 6.645, 21.845], [2.002, 2.643, 23.422], [7.254, 10.481, 22.323], [3.752, 3.789, 23.85], [5.983, 7.365, 13.866], [2.21, 4.388, 13.343], [0.43, 10.313, 15.023], [7.041, 1.126, 15.035], [1.215, 5.836, 14.93], [5.502, 9.531, 14.306], [5.934, 1.628, 18.903], [0.802, 2.932, 19.598], [7.362, 4.638, 16.863], [8.569, 10.226, 15.074], [8.803, 1.534, 18.936], [9.244, 9.89, 19.053], [9.503, 1.352, 13.373], [1.65, 0.914, 17.698], [8.901, 5.44, 13.235], [3.467, 2.068, 16.934], [2.41, 8.614, 16.343], [8.267, 8.069, 18.468], [1.008, 1.193, 13.668], [8.194, 9.919, 12.362]]}, "structure_after_r2SCAN": {"cell_angstrom": [10.5, 10.5, 29.0], "elements": "Si O O O O Si Si O O O Si O Si O O Si Si O Si Si O O O O O O O Si O O Si O O O O O O O Si O Si Si O O Si O Si O O O O Si O O O O Si O O O Si O O Si O O Si O O Si Si Si O O O O Hf O O Hf Hf O O O O O Hf O O O O O Hf O O O Hf O O O O O O Hf O O Hf Hf Hf O O O O O Hf O O Hf Hf Hf O O Hf O O Hf O O O O Hf Hf O O Hf O Hf O Hf Hf O Hf Hf O Y Y O O O O O O Y Y O Sc O O Sc Sc O O Sc O", "tags": "11111010010010001101010101001101001111001001101010010010000111100101101111211121121112111212112221221111212212122111111222222121212211222212222211111111111111111111", "positions_angstrom": [[6.707, 3.544, 11.691], [3.911, 5.276, 14.738], [2.733, 8.532, 10.848], [4.068, 1.069, 15.168], [1.358, 3.279, 14.576], [1.683, 9.349, 5.872], [9.12, 6.961, 9.503], [3.358, 4.165, 8.468], [4.925, 0.256, 5.63], [8.441, 8.218, 10.263], [9.61, 0.079, 6.056], [5.833, 0.377, 8.096], [4.013, 2.244, 11.342], [0.012, 7.313, 8.748], [5.95, 8.423, 5.3], [5.747, 9.278, 8.366], [8.773, 2.74, 9.747], [3.54, 1.942, 9.814], [7.364, 8.308, 6.144], [7.56, 8.316, 17.14], [2.105, 6.207, 7.715], [0.19, 4.537, 12.34], [8.967, 1.576, 5.878], [7.231, 2.038, 12.32], [4.511, 8.769, 7.421], [5.292, 8.748, 9.831], [7.072, 8.589, 7.728], [4.584, 9.181, 5.827], [9.146, 1.454, 10.653], [4.736, 1.016, 12.064], [1.116, 0.447, 8.177], [6.74, 6.919, 17.409], [8.209, 4.13, 6.568], [3.106, 8.949, 5.149], [7.325, 4.756, 12.542], [4.842, 7.362, 12.047], [7.566, 3.614, 10.316], [2.728, 2.768, 12.216], [8.014, 2.541, 6.8], [8.266, 6.064, 8.469], [9.019, 8.629, 11.751], [0.682, 6.831, 7.344], [0.907, 7.991, 6.265], [0.128, 8.747, 11.576], [7.74, 1.824, 19.496], [1.533, 2.036, 8.162], [8.633, 1.17, 12.144], [8.243, 2.182, 8.372], [1.626, 5.196, 10.257], [2.145, 10.183, 7.184], [6.48, 2.259, 6.392], [1.498, 9.57, 11.063], [10.131, 0.107, 7.614], [10.202, 5.732, 6.688], [5.148, 3.475, 11.249], [7.892, 6.78, 5.975], [8.597, 5.654, 6.919], [3.987, 2.076, 7.202], [8.492, 9.428, 5.737], [9.556, 5.995, 10.748], [0.143, 4.779, 10.745], [3.798, 6.462, 9.725], [10.119, 3.65, 9.722], [5.31, 1.259, 6.834], [0.48, 10.253, 5.178], [4.728, 7.67, 15.456], [3.064, 2.584, 8.4], [1.18, 10.296, 9.643], [6.517, 5.528, 14.955], [2.675, 5.5, 9.035], [4.186, 7.792, 10.635], [5.306, 4.44, 14.966], [5.318, 3.289, 13.846], [6.44, 9.523, 17.246], [2.403, 9.726, 21.934], [8.892, 5.626, 18.796], [5.553, 10.319, 19.054], [3.755, 3.026, 19.002], [9.402, 9.726, 21.933], [1.219, 10.125, 16.792], [2.443, 4.777, 18.838], [4.154, 9.4, 23.747], [1.796, 0.146, 12.182], [0.69, 8.836, 18.422], [4.427, 0.421, 17.558], [2.399, 1.753, 21.733], [5.67, 1.266, 13.85], [0.769, 5.643, 19.974], [2.37, 3.974, 17.01], [5.902, 4.474, 21.933], [8.15, 8.391, 15.65], [9.403, 4.478, 21.936], [5.287, 6.613, 18.845], [7.741, 3.273, 20.246], [4.152, 1.707, 23.687], [0.651, 6.959, 23.697], [4.154, 10.838, 22.216], [9.759, 3.812, 17.334], [7.653, 6.958, 23.692], [2.404, 4.477, 21.931], [1.015, 6.147, 17.4], [6.331, 4.824, 18.753], [0.701, 0.402, 20.096], [4.668, 9.677, 15.926], [0.655, 4.148, 23.746], [4.017, 0.51, 20.133], [5.902, 8.253, 23.323], [0.652, 10.84, 22.217], [0.568, 4.537, 15.925], [7.651, 4.148, 23.748], [5.35, 3.688, 16.416], [0.652, 9.401, 23.746], [9.4, 1.754, 21.736], [3.65, 6.284, 17.801], [2.986, 6.79, 15.949], [4.187, 5.276, 20.096], [9.739, 10.496, 17.05], [5.544, 3.54, 19.914], [10.358, 7.017, 18.762], [9.402, 8.254, 23.323], [9.404, 7.005, 21.739], [4.154, 6.957, 23.695], [5.902, 3.002, 23.322], [5.9, 1.753, 21.736], [0.652, 1.707, 23.689], [2.263, 1.502, 19.607], [7.651, 9.399, 23.747], [8.489, 7.546, 12.854], [5.9, 7.001, 21.739], [5.155, 8.445, 19.392], [9.402, 3.002, 23.322], [2.402, 8.255, 23.326], [9.287, 5.126, 15.094], [7.594, 10.752, 20.003], [0.653, 5.592, 22.224], [5.903, 9.724, 21.931], [4.153, 5.591, 22.221], [7.653, 1.706, 23.693], [9.731, 3.839, 19.33], [7.653, 5.59, 22.221], [2.401, 7.005, 21.742], [2.403, 3.002, 23.319], [7.654, 10.84, 22.219], [4.152, 4.148, 23.746], [6.158, 7.55, 13.753], [2.382, 4.638, 13.211], [0.784, 10.636, 14.947], [7.31, 1.261, 14.952], [1.499, 6.052, 14.787], [5.718, 9.69, 14.211], [6.285, 1.93, 18.766], [1.169, 3.238, 19.508], [7.68, 4.915, 16.784], [8.934, 10.473, 15.028], [9.175, 1.831, 18.826], [9.624, 10.187, 18.988], [9.714, 1.492, 13.269], [2.018, 1.216, 17.609], [8.987, 5.546, 13.174], [3.793, 2.33, 16.83], [2.7, 8.83, 16.232], [8.629, 8.375, 18.401], [1.268, 1.458, 13.492], [8.342, 10.047, 12.295]]}, "run_times": ["melt and quench of 2 cells with the learned potential PET-MAD, 64 runs (164 atoms): 2,066 to 5,312 s each on 4 vCPUs (AMD EPYC, Intel Xeon).", "r²SCAN relaxation, 128 runs (164 atoms): 88 to 698 s each on 16 vCPUs (AMD EPYC, Intel Xeon).", "HSE06 single point, 4 runs (164 atoms): 453 to 908 s each on 16 vCPUs (AMD EPYC, Intel Xeon)."]}